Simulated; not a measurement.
{"formula": "Sr2GaGe", "space_group": "Amm2", "property": "orbital make-up of the electronic states", "method": {"name": "r²SCAN, with Löwdin's projections of the states", "program": "our DFT code", "known_error": "In our tests on 61 crystals, our DFT code and VASP agreed within 0.05 eV on a centre and 1 point on a share nine times in ten, but another choice of orbitals often changes a share by 10 to 60% of itself, and typically moves a centre by 0.1 eV, or by 0.3 for an early metal's d and 0.7 for a metal's p."}, "notes": ["Our DFT code projects the states on free atoms' orbitals, made orthogonal by Löwdin's method, and our own script averages over energy, so counts and shares are approximate.", "A shell's centre is the mean energy of the middle 80% of its filled states, over all its element's atoms, and its marks are the means around their 10% and 90% points. Its count includes its share of the bonds, so a formally empty shell has one too.", "Energies are from the Fermi level, and states are counted down to −17 eV. A shell may have gaps between its marks, so its centre is a mean and needn't be a level. Weight in a distant band can pull a mark far out, and the centre too.", "Densities of states are of both spins, and are converged to about 5%, except beside narrow peaks and in dips. Those at the Fermi level are averaged over about 0.1 eV, so beside a steep edge they take in its tail.", "The rest of the states lies in shells that aren't named, such as most elements' outer s, or in no orbital, as between the atoms. Most metals' empty p shells aren't projected on, so their neighbours' counts and shares take in part of that weight.", "The empty d shell of Sr is projected on for the shares, and not for the counts.", "The d shell of Sr is wide enough to take in part of the neighbours' states, so its weight at the Fermi level can be too high."], "values": {"filled_shells": {"Ga 4s": {"electrons_per_atom": 1.4, "centre_eV": -5.78, "lower_mark_eV": -8.8, "upper_mark_eV": -2.8}, "Ga 4p": {"electrons_per_atom": 2.8, "centre_eV": -1.54, "lower_mark_eV": -5.7, "upper_mark_eV": -0.3}, "Ge 4s": {"electrons_per_atom": 1.5, "centre_eV": -7.91, "lower_mark_eV": -9.0, "upper_mark_eV": -4.4}, "Ge 4p": {"electrons_per_atom": 3.7, "centre_eV": -1.67, "lower_mark_eV": -4.5, "upper_mark_eV": -0.6}}, "states_at_the_fermi_level_per_eV_per_atom": 0.34, "mean_states_per_eV_per_atom_in_ranges_from_the_fermi_level": {"−1.5 to 0 eV": 0.68, "−0.3 to 0 eV": 0.43, "0 to 0.3 eV": 0.3, "0 to 1.5 eV": 0.47}, "shares_at_the_fermi_level_percent": {"Sr 4d": 46, "Ga 4p": 36, "Ge 4p": 13, "Ga 4s": 1, "the rest": 4}, "states_at_the_fermi_level_per_eV_per_atom_of_its_element": {"Sr 4d": 0.31, "Ga 4s": 0.009, "Ga 4p": 0.49, "Ge 4s": 0.002, "Ge 4p": 0.17}}, "structure": {"cell": {"a": 4.288, "b": 4.718, "c": 11.808}, "sites": [["Sr", "2a", 0, 0, 0], ["Sr", "2b", 0.5, 0, 0.2788], ["Ga", "2a", 0, 0, 0.7025], ["Ge", "2b", 0.5, 0, 0.5718]], "relaxed_in": "r²SCAN", "starting_structure": "a calculated one from the Open Quantum Materials Database"}, "ground_state": {"method": "r²SCAN", "program": "our DFT code", "energy_above_hull_meV_per_atom": 15, "magnetic_order": "none"}, "notes_on_the_results": {"notes": ["Within 1.5 eV of the Fermi level the density of states, per eV and atom and averaged over about 0.1 eV, is highest (1.02) at −0.80 eV. It stays above half of that from −1.38 to −0.23 eV. Within 1.5 eV of the Fermi level it is lowest (0.27) at +0.30 eV."]}, "run_times": {"this_property": ["Our DFT code, r²SCAN single point with density of states, 2 runs (4 atoms, 8×8×8 k-mesh, 15×15×15 k-mesh for the density of states): 21 s each on 16 vCPUs (AMD EPYC).", "Of these, the runs added for the analysis of the shells (methods run: r²SCAN) used 5.6 vCPU-minutes.", "Of these, the runs added for the analysis of the Fermi level (methods run: r²SCAN) used 5.6 vCPU-minutes.", "A calculation may also rest on runs that weren't added for it."]}}